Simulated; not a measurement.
{"formula": "VCr2Mn", "space_group": "I4/mmm", "property": "optical response and colour of a metal", "method": {"name": "r²SCAN", "program": "dft", "known_error": "In our tests on 21 metals, its reflectance near 633 nm missed the measured one by 4 percentage points in the median, but by 19 to 28 in copper, TiN and AuAl₂, and in an earlier test by 38 in VN."}, "notes": ["The spectrum is that of independent particles, without local fields or spin–orbit coupling. The free electrons' damping isn't calculated, but taken as 0.1 eV. The transitions between bands are smeared by 0.1 eV, and their lifetimes, which would smooth peaks and dips, are left out.", "A reflectance is a flat surface's at normal incidence, and the colour is that of its mirror reflection in daylight. They and ε are means over polarisations. The film is free-standing and has that mean ε, and the sunlight is AM1.5G. The sphere is far smaller than the wavelength, and a value for a range is a mean over photon energy. The dip is the lowest clear local minimum from 390 to 750 nm, and its place is only rough.", "These are the figures of the magnetic order that is given, and can change much with that order. The plasma energy and colour can be far off if the moments are false.", "The lowest plasmon is taken as the first energy at which ε₁ rises through zero with an ε₂ under 2, or under 5 if that zero is sharp. The strongest peak of energy loss can lie far higher. Over 8 eV ε₁ often grazes zero, so the plasmon can be many eV wide, and another zero could have counted. Its energy hasn't been tested against measurement.", "The remaining notes are on the crystal's structure and ground state.", "r²SCAN puts the magnetic metals Cr, Fe and Co too low in energy beside many of their compounds, so one that has been made can seem unstable, most of all where that element is among its competing phases.", "r²SCAN can give a metal moments that are too large, or that the real one lacks, and can choose the wrong order.", "r²SCAN's large moments on Cr made several metals' volumes over 5% too large in our tests."], "structure": {"cell": {"a": 4.224, "c": 11.844}, "sites": [["V", "4e", 0, 0, 0.1259], ["Cr", "4c", 0, 0.5, 0], ["Cr", "4e", 0, 0, 0.378], ["Mn", "4d", 0, 0.5, 0.25]], "relaxed_in": "r²SCAN", "starting_structure": "a calculated one from the Alexandria database"}, "values": {"unscreened_plasma_energy_of_free_electrons_eV": 3.43, "least_unscreened_plasma_energy_over_polarisations_eV": 2.97, "polarisation_of_plasmon_and_onset": "across c", "lowest_plasmon_eV": 15.77, "interband_onset_eV": null, "reflectance_percent": {"450 nm": 52, "550 nm": 58, "633 nm": 55, "650 nm": 54}, "permittivity_at_633_nm": {"ε1": 16, "ε2": 29}, "dip_in_reflectance": {"wavelength_nm": 400, "reflectance_percent": 51}, "interband_ε2": {"0.5 eV": 21, "0.75 eV": 20, "1 eV": 21, "1.25 eV": 26, "1.5 eV": 23, "2 eV": 30, "3 eV": 21, "5 eV": 11}, "colour_CIELAB": {"L*": 80, "a*": -2, "b*": 4, "C*": 4}, "sunlight_absorbed_by_an_opaque_piece_percent": 46, "daylight_through_a_10_nm_film_percent": 14, "width_of_hyperbolic_range_eV": 0.0, "absorption_of_a_small_sphere_in_water_um2_per_um3": {"400 to 700 nm": 9.3, "700 to 1350 nm": 3.3}, "mean_interband_ε2_from_800_to_2500_nm": 22}, "ground_state": {"method": "r²SCAN", "program": "dft", "energy_above_hull_meV_per_atom": 23, "magnetic_order": "ferrimagnetic"}, "notes_on_the_results": {"notes": ["The free electrons' plasma energy is 3.43 eV (3.6 across c and 3.0 along c). The plasmon is given for light polarised across c, where the crystal conducts best. That polarisation's ε₁ first rises through zero at 0.70 eV, but with an ε₂ of 20 that is too damped to count as a plasmon. The lowest zero that is sharp, or has little loss, is the plasmon at 15.77 eV.", "Up to 8 eV, the mean ε₂ of the transitions between bands has local peaks of 32 at 2.1 eV and 3.9 at 7.5 eV. For light polarised across c, the ε₂ of the transitions between bands is already over 1 at 0.3 eV, the lowest energy that is looked at, so no onset is given. A clear window, in which it stays under 1 just above the plasmon, is looked for only where the plasmon lies under 5 eV.", "At 633 nm, depending on the polarisation, it reflects 54% across c and 57% along c, a contrast of 3 points.", "The absorption of a small sphere of it in water has no strong, clear peak between 0.5 and 5 eV, but rises to 38 μm² per μm³ by 5 eV. The sphere's plasmon needs ε₁ near −3.5 and a small ε₂.", "From 0.42 eV to 0.69 eV, ε₁ is negative for one polarisation and positive for another. But to count as hyperbolic it has to be larger in size than ε₂ in both, and no such range is 0.05 eV wide. Within that stretch it comes nearest at 0.52 eV, where ε is −19 + 30i across c and 17 + 25i along c."]}, "run_times": {"this_property": ["r²SCAN single point with independent-particle optics (8 atoms, 864 k-points, 131 bands, k·p interpolation between the k-points, spin-polarised): 3.7 min on 4 vCPUs (Intel Xeon)."]}}